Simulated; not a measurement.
{"layers_of": "Si", "formula": "Si", "series": "Only the coverage changes.", "face": "NiSi(111)", "about": "Part of a network of reactions for the thermal atomic layer deposition of NiSi on itself. The slab was cut from the crystal at rev-vdW-DF2's lattice (a = 5.156, b = 3.364, c = 5.600 Å), and is 8.2 Å thick, with its lowest 57% of atoms held and Ni and Si outermost. In rev-vdW-DF2 it had the lowest surface energy, by only 1 to 3%, of 39 endings of 9 low-index faces that aren't polar, each in its smallest cell, at chemical potentials midway between those of the film's equilibria with its two neighbouring solids. In rev-vdW-DF2's tests of this slab with Cl, CO and an adatom, a finer k-mesh than the energies' moved an energy of adsorption by up to 0.01 eV (0.8%), a wider cell (where the site was the same) by 0.009 eV (0.7%), and more held layers by 0.03 eV (2.3%), where the percentages are of those energies' mean size.", "method": "Plane-wave PAW DFT in our DFT code. rev-vdW-DF2 made the structures and vibrations, from starts that learned potentials proposed, and r²SCAN+rVV10, optB88-vdW and RPBE are single points on those structures. optB88-vdW is close kin to rev-vdW-DF2, so their agreement shows little. RPBE has no dispersion, so it binds large fragments too weakly, to the slab and to each other. A star marks what is adsorbed. Energies are electronic, with no zero-point energy unless they say so. PET-MAD ran with D3 dispersion. The slab is Ni42Si48, with its lowest 51 atoms held, in a cell of 1.16 nm² by 25 Å, with a dipole correction. Its k-mesh is 2×2 shifted for structures and 3×3 shifted for energies, which are extrapolated from a Gaussian smearing of 0.2 eV. Each energy had a search for lower electronic states. rev-vdW-DF2's also tested for a magnet, and the other methods have spin only where it found one. Each layer is the lowest that was found with every copy whole and touching the slab, and with no atom of the slab over about 1.8 Å from its site. It has to repeat with the cell, so an order that doesn't fit is missed. Copies may not come within bonding distance, of about 1.25 single bonds, except by metal, Si or B atoms, or as bare P. Nothing here tests a layer against breaking up, or against a compound of the film.", "known_errors": ["Against 9 binding energies of H, O and small molecules on Ru, Rh and Ir, derived from measurements, the mean absolute error was 0.33 eV (29% of the mean size) in rev-vdW-DF2, 0.49 (43%) in r²SCAN+rVV10, 0.33 (29%) in optB88-vdW and 0.29 (25%) in RPBE. In rev-vdW-DF2, all of them were too strong. RPBE's error is mostly that of NH₃ and two alkanes, which it binds too weakly or not at all. In rev-vdW-DF2, 7 differences between them of over 0.2 eV (0.61 on average) were 25% off, and 100% had the right sign. So rev-vdW-DF2 missed our pass mark (0.2 eV and 25%, with differences under 50% off and 85% right in sign). Trends between faces are barely tested. No measured case had a halogen, a precursor or a large ligand, or was on Mo or a compound.", "Against the 7 densest layers seen in vacuum on Ru and Rh, the mean absolute error was 0.10 of a layer (17% of the mean size) in rev-vdW-DF2, 0.14 (23%) in r²SCAN+rVV10, 0.10 (17%) in optB88-vdW and 0.08 (14%) in RPBE. Ours end where one more molecule binds by under 30 kT, partly at assumed temperatures, and Cl's and Br's were 56% and 31% too dense in rev-vdW-DF2, though slow sticking may limit the measured ones. Against 2 measured falls of binding with coverage on Ru, the mean absolute error was 0.18 eV (41% of the mean size) in rev-vdW-DF2, 0.15 (34%) in r²SCAN+rVV10, 0.18 (40%) in optB88-vdW and 0.07 (16%) in RPBE. So rev-vdW-DF2 met our pass mark (20% in the layers, and 0.2 eV and 50% in the falls). No measured case was of a large ligand, or on Mo or a compound.", "For 42 random fragments and faces, a search twice as long from another seed differed by 0.010 eV a copy on average over 216 counts (4% of their mean change with coverage), and 0.24 at worst, where no atom of the slab had moved by over 0.8 Å. Where one had, it was 0.037 eV a copy on average over 69 counts (11% of their mean change with coverage), and 0.23 at worst.", "In 54 random cases with no spin in the narrower cells, VASP's r²SCAN+rVV10 gave the changes in a copy's mean energy with coverage within 0.011 eV of this program's on average (2.4% of their mean size), and 0.05 eV at worst."], "search": "At each count the learned potential PET-MAD began 64 to 96 relaxations, of ordered and random arrangements and of changes to the lowest. Another learned potential also ranked the lowest, with short anneals. DFT relaxed up to 4 of each count, and a lower one may exist.", "reaction": "SiH4(g) → Si* + 2 H2(g)", "how_to_read": "A further copy's energy is the mean for those added since the row before. Structures have z from the clean slab's highest atom. Only the last listed copy vibrates, with everything else still, and it needn't be a typical one.", "clean_face_in_rev-vdW-DF2": {"sides_Å": [[12.21, 0.0], [-3.64, 9.48]], "repeats_of_its_smallest_cell": 3, "work_function_eV": 4.92, "highest_atoms_Å": "Ni -0.80 9.46 -1.69; Ni 4.48 6.30 -1.69; Ni 9.76 3.14 -1.69; Ni 3.29 2.61 -1.37; Ni 4.93 8.94 -1.37; Ni -2.00 5.78 -1.37; Si 1.27 3.45 -0.60; Si 6.56 0.29 -0.60; Si 8.20 6.61 -0.60; Ni 5.72 2.53 -0.51; Ni 7.36 8.85 -0.51; Ni 0.44 5.69 -0.52; Si 0.93 0.04 -0.30; Si 2.57 6.36 -0.30; Si 7.86 3.20 -0.30; Si 4.21 4.40 -0.20; Si 9.50 1.24 -0.20; Si -1.07 7.57 -0.20; Ni 1.14 8.19 -0.25; Ni 6.43 5.03 -0.25; Ni -0.50 1.86 -0.25; Si 4.20 0.91 0.00; Si 5.84 7.23 0.00; Si -1.08 4.07 0.00"}, "layers": [{"copies": 1, "per_nm²": 0.9, "each_further_copy_eV": {"rev-vdW-DF2": -0.69, "r²SCAN+rVV10": -0.79, "optB88-vdW": -0.52, "RPBE": -0.48, "range": "0.31 eV, 50% of their mean size (0.27 eV without RPBE)", "signs": "agree"}, "in_rev-vdW-DF2": {"copies_by_their_bonds": {"Si to 2 Ni and 3 Si": 1}, "bonds_to_the_slab_Å": {"Si–Ni": "2.54 to 2.63", "Si–Si": "2.36 to 2.39"}, "mean_bader_charge_e": 0.04, "work_function_eV": 4.92, "largest_move_of_a_slab_atom_Å": 0.29, "the_last_copy's_wavenumbers_cm-1": "178 284 291", "structure_Å": "Si 3.68 7.99 0.59"}}, {"copies": 3, "per_nm²": 2.6, "each_further_copy_eV": {"rev-vdW-DF2": -0.68, "r²SCAN+rVV10": -0.76, "optB88-vdW": -0.51, "RPBE": -0.46, "range": "0.30 eV, 50% of their mean size (0.25 eV without RPBE)", "signs": "agree"}, "mean_of_all_copies_eV": {"rev-vdW-DF2": -0.68, "r²SCAN+rVV10": -0.77, "optB88-vdW": -0.51, "RPBE": -0.46}, "in_rev-vdW-DF2": {"copies_by_their_bonds": {"Si to 2 Ni and 3 Si": 3}, "bonds_to_the_slab_Å": {"Si–Ni": "2.60 to 2.62", "Si–Si": "2.38"}, "to_the_nearest_other_copy_Å": "6.16", "mean_bader_charge_e": 0.06, "work_function_eV": 4.85, "largest_move_of_a_slab_atom_Å": 0.3, "the_last_copy's_wavenumbers_cm-1": "179 270 295", "structure_Å": "Si 3.67 7.99 0.65; Si 2.03 1.67 0.66; Si 8.96 4.83 0.65"}}, {"copies": 4, "per_nm²": 3.5, "each_further_copy_eV": {"rev-vdW-DF2": 0.12, "r²SCAN+rVV10": 0.36, "optB88-vdW": 0.21, "RPBE": 0.34, "range": "0.24 eV, 93% of their mean size (0.24 eV without RPBE)", "signs": "agree"}, "mean_of_all_copies_eV": {"rev-vdW-DF2": -0.48, "r²SCAN+rVV10": -0.49, "optB88-vdW": -0.33, "RPBE": -0.26}, "in_rev-vdW-DF2": {"copies_by_their_bonds": {"Si to 2 Ni and 3 Si": 3, "Si to 1 Ni and 3 Si": 1}, "bonds_to_the_slab_Å": {"Si–Ni": "2.51 to 2.77", "Si–Si": "2.38 to 2.55"}, "to_the_nearest_other_copy_Å": "2.67 to 5.55", "contacts_of_bonding_length_between_copies": {"Si–Si": 1}, "mean_bader_charge_e": 0.1, "work_function_eV": 4.88, "largest_move_of_a_slab_atom_Å": 0.27, "the_last_copy_is_bonded": "Si to 1 Ni and 3 Si", "the_last_copy's_wavenumbers_cm-1": "175 201 232", "structure_Å": "Si 3.66 8.24 0.90; Si 1.94 1.92 0.77; Si 8.85 4.92 0.75; Si 2.17 4.55 1.21"}}, {"copies": 6, "per_nm²": 5.2, "each_further_copy_eV": {"rev-vdW-DF2": 0.18, "r²SCAN+rVV10": 0.31, "optB88-vdW": 0.29, "RPBE": 0.44, "range": "0.26 eV, 85% of their mean size (0.13 eV without RPBE)", "signs": "agree"}, "mean_of_all_copies_eV": {"rev-vdW-DF2": -0.26, "r²SCAN+rVV10": -0.22, "optB88-vdW": -0.12, "RPBE": -0.03}, "in_rev-vdW-DF2": {"copies_by_their_bonds": {"Si to 1 Ni and 3 Si": 2, "Si to 2 Ni and 3 Si": 2, "Si to 1 Ni and 1 Si": 1, "Si to 2 Ni and 1 Si": 1}, "bonds_to_the_slab_Å": {"Si–Ni": "2.34 to 2.75", "Si–Si": "2.37 to 2.69"}, "to_the_nearest_other_copy_Å": "2.59 to 5.07", "contacts_of_bonding_length_between_copies": {"Si–Si": 3}, "mean_bader_charge_e": 0.12, "work_function_eV": 4.86, "largest_move_of_a_slab_atom_Å": 0.4, "the_last_copy_is_bonded": "Si to 2 Ni and 1 Si", "the_last_copy's_wavenumbers_cm-1": "142 163 275", "structure_Å": "Si 9.81 5.81 1.17; Si 7.60 4.44 1.70; Si 1.92 1.84 0.86; Si 3.52 8.17 0.86; Si 7.58 1.89 1.25; Si 0.02 6.63 1.64"}}, {"copies": 9, "per_nm²": 7.8, "each_further_copy_eV": {"rev-vdW-DF2": -0.02, "r²SCAN+rVV10": -0.02, "optB88-vdW": 0.12, "RPBE": 0.21, "range": "0.23 eV, of values near zero (0.14 eV without RPBE)", "signs": "too near zero to tell"}, "mean_of_all_copies_eV": {"rev-vdW-DF2": -0.18, "r²SCAN+rVV10": -0.15, "optB88-vdW": -0.04, "RPBE": 0.05}, "in_rev-vdW-DF2": {"copies_by_their_bonds": {"Si to 1 Ni and 3 Si": 2, "Si to 1 Ni and 1 Si": 2, "Si to 2 Ni and 3 Si": 2, "Si to 1 Ni and 2 Si": 1, "Si to 2 Ni and 1 Si": 1, "Si to 3 Si": 1}, "bonds_to_the_slab_Å": {"Si–Ni": "2.37 to 2.79", "Si–Si": "2.35 to 2.80"}, "to_the_nearest_other_copy_Å": "2.35 to 2.66", "contacts_of_bonding_length_between_copies": {"Si–Si": 8}, "mean_bader_charge_e": 0.05, "work_function_eV": 4.68, "largest_move_of_a_slab_atom_Å": 0.36, "the_last_copy_is_bonded": "Si to 1 Ni and 3 Si", "the_last_copy's_wavenumbers_cm-1": "162 265 338", "structure_Å": "Si 7.97 5.05 1.54; Si 7.50 1.45 1.17; Si 6.07 6.19 2.33; Si 5.37 1.86 2.19; Si 4.98 4.15 1.83; Si 1.92 2.06 0.86; Si 2.56 4.57 1.49; Si 3.55 8.46 0.82; Si -2.09 6.00 1.15"}}, {"copies": 12, "per_nm²": 10.4, "each_further_copy_eV": {"rev-vdW-DF2": -0.11, "r²SCAN+rVV10": 0.07, "optB88-vdW": -0.04, "RPBE": 0.21, "range": "0.32 eV, 298% of their mean size (0.18 eV without RPBE)", "signs": "differ"}, "mean_of_all_copies_eV": {"rev-vdW-DF2": -0.17, "r²SCAN+rVV10": -0.1, "optB88-vdW": -0.04, "RPBE": 0.09}, "in_rev-vdW-DF2": {"copies_by_their_bonds": {"Si to 1 Ni and 2 Si": 4, "Si to 2 Si": 4, "Si to 2 Ni and 1 Si": 1, "Si to 1 Ni and 1 Si": 1, "Si to 1 Si": 1, "Si to 1 Ni and 3 Si": 1}, "bonds_to_the_slab_Å": {"Si–Ni": "2.29 to 2.47", "Si–Si": "2.35 to 2.92"}, "to_the_nearest_other_copy_Å": "2.35 to 2.55", "contacts_of_bonding_length_between_copies": {"Si–Si": 14}, "mean_bader_charge_e": 0.08, "work_function_eV": 4.71, "largest_move_of_a_slab_atom_Å": 0.5, "the_last_copy_is_bonded": "Si to 2 Si", "the_last_copy's_wavenumbers_cm-1": "209 292 329", "structure_Å": "Si 10.92 0.69 1.72; Si 2.38 8.60 1.62; Si 7.71 6.02 1.71; Si 0.59 2.33 1.70; Si 1.01 4.68 1.56; Si 6.39 1.43 1.56; Si 4.38 7.42 2.37; Si -3.04 4.13 1.74; Si 2.14 0.55 2.00; Si -3.05 8.06 1.25; Si 3.29 5.42 1.61; Si 8.74 1.82 1.93"}}, {"copies": 15, "per_nm²": 13.0, "each_further_copy_eV": {"rev-vdW-DF2": -0.54, "r²SCAN+rVV10": -0.6, "optB88-vdW": -0.35, "RPBE": -0.28, "range": "0.32 eV, 72% of their mean size (0.25 eV without RPBE)", "signs": "agree"}, "mean_of_all_copies_eV": {"rev-vdW-DF2": -0.24, "r²SCAN+rVV10": -0.2, "optB88-vdW": -0.1, "RPBE": 0.02}, "in_rev-vdW-DF2": {"copies_by_their_bonds": {"Si to 2 Si": 6, "Si to 2 Ni and 1 Si": 3, "Si to 1 Ni and 2 Si": 3, "Si to 1 Ni and 1 Si": 3}, "bonds_to_the_slab_Å": {"Si–Ni": "2.29 to 2.50", "Si–Si": "2.40 to 2.79"}, "to_the_nearest_other_copy_Å": "2.36 to 2.43", "contacts_of_bonding_length_between_copies": {"Si–Si": 21}, "mean_bader_charge_e": 0.07, "work_function_eV": 4.43, "largest_move_of_a_slab_atom_Å": 0.33, "the_last_copy_is_bonded": "Si to 2 Si", "the_last_copy's_wavenumbers_cm-1": "231 308 360", "structure_Å": "Si 0.37 6.99 1.83; Si 5.65 3.83 1.83; Si 10.94 0.67 1.83; Si 2.28 8.57 1.70; Si 7.56 5.40 1.70; Si 0.64 2.24 1.70; Si 8.07 7.76 1.71; Si 1.15 4.59 1.71; Si 6.43 1.43 1.71; Si 4.18 7.20 2.03; Si -2.75 4.03 2.03; Si 2.53 0.87 2.03; Si -1.79 8.10 1.84; Si 3.50 4.94 1.84; Si 8.78 1.78 1.84"}}, {"copies": 16, "per_nm²": 13.8, "each_further_copy_eV": {"rev-vdW-DF2": 0.66, "r²SCAN+rVV10": 1.02, "optB88-vdW": 0.79, "RPBE": 0.83, "range": "0.36 eV, 44% of their mean size (0.36 eV without RPBE)", "signs": "agree"}, "mean_of_all_copies_eV": {"rev-vdW-DF2": -0.18, "r²SCAN+rVV10": -0.12, "optB88-vdW": -0.05, "RPBE": 0.07}, "in_rev-vdW-DF2": {"copies_by_their_bonds": {"Si to 1 Ni and 1 Si": 6, "Si to 2 Si": 3, "Si to 2 Ni and 1 Si": 2, "Si to 1 Si": 2, "Si to 1 Ni": 1, "Si to 1 Ni and 3 Si": 1, "Si to 1 Ni and 2 Si": 1}, "bonds_to_the_slab_Å": {"Si–Ni": "2.31 to 2.63", "Si–Si": "2.38 to 2.84"}, "to_the_nearest_other_copy_Å": "2.36 to 2.74", "contacts_of_bonding_length_between_copies": {"Si–Si": 25}, "mean_bader_charge_e": 0.06, "work_function_eV": 4.37, "largest_move_of_a_slab_atom_Å": 0.42, "the_last_copy_is_bonded": "Si to 1 Ni and 2 Si", "the_last_copy's_wavenumbers_cm-1": "166 264 300", "structure_Å": "Si 0.17 7.20 1.92; Si 5.44 5.16 2.26; Si 10.96 0.89 1.87; Si 2.20 8.59 1.92; Si 7.69 5.69 1.79; Si 0.73 2.56 1.67; Si 8.11 8.03 1.70; Si -0.27 4.79 2.20; Si 6.48 1.43 1.78; Si 3.94 6.96 1.80; Si 9.53 4.26 2.23; Si 2.72 1.33 2.20; Si -1.79 8.57 1.85; Si 2.35 4.73 1.25; Si 8.78 2.03 1.88; Si 4.63 2.90 2.05"}}, {"copies": 18, "per_nm²": 15.5, "each_further_copy_eV": {"rev-vdW-DF2": 0.67, "r²SCAN+rVV10": 0.77, "optB88-vdW": 0.83, "RPBE": 1.0, "range": "0.33 eV, 40% of their mean size (0.16 eV without RPBE)", "signs": "agree"}, "mean_of_all_copies_eV": {"rev-vdW-DF2": -0.09, "r²SCAN+rVV10": -0.02, "optB88-vdW": 0.05, "RPBE": 0.17}, "in_rev-vdW-DF2": {"copies_by_their_bonds": {"Si to 1 Ni and 1 Si": 9, "Si to 1 Ni and 2 Si": 3, "Si to 1 Si": 3, "Si to 2 Si": 3}, "bonds_to_the_slab_Å": {"Si–Ni": "2.38 to 2.56", "Si–Si": "2.34 to 2.92"}, "to_the_nearest_other_copy_Å": "2.29 to 2.41", "contacts_of_bonding_length_between_copies": {"Si–Si": 30}, "mean_bader_charge_e": 0.05, "work_function_eV": 4.37, "largest_move_of_a_slab_atom_Å": 0.4, "the_last_copy_is_bonded": "Si to 1 Ni and 1 Si", "the_last_copy's_wavenumbers_cm-1": "177 288 328", "structure_Å": "Si -1.36 2.35 2.29; Si 5.56 5.52 2.29; Si 0.28 8.68 2.29; Si 2.64 8.71 1.75; Si 0.99 2.39 1.75; Si 7.92 5.55 1.75; Si 1.18 4.73 1.82; Si -4.10 7.89 1.82; Si 6.47 1.57 1.82; Si 3.17 1.56 2.39; Si -2.11 4.72 2.39; Si 4.81 7.88 2.39; Si 8.58 2.36 1.46; Si 3.30 5.52 1.46; Si -1.98 8.69 1.46; Si 4.84 3.21 2.00; Si -0.45 6.37 2.00; Si 6.48 9.53 2.00"}}], "denser_layers": "With 19 copies PET-MAD's relaxations left no such layer: a copy rose out of contact with the slab (32 starts). DFT didn't try that count. So the last row is where the search ended, and a real layer may saturate before or after it.", "unevenness": "In rev-vdW-DF2 these counts lie above patches of a thinner and a denser layer: 4 (0.24 eV a cell), 6 (0.86 eV a cell), 9 (1.18 eV a cell), 12 (1.22 eV a cell). Either the copies gather into islands, or the cell or the search missed a lower arrangement.", "lower_structures": ["In rev-vdW-DF2, with 16 in the cell, a start in which a copy rose out of contact with the slab ended 0.14 eV a cell lower, so that layer is at best metastable.", "In rev-vdW-DF2, with 18 in the cell, a start in which a copy rose out of contact with the slab ended 0.29 eV a cell lower, so that layer is at best metastable."], "whether_the_methods_agree_on_further_copies": {"margin_eV": 0.05, "on_each_member's_sign": {"agree": 7, "disagree": 1, "too_close_to_tell": 1}, "on_each_pair's_order": {"agree": 32, "disagree": 2, "too_close_to_tell": 2}}, "run_times": ["a search for a fragment's layers with the learned potential PET-MAD (111 atoms): 1,681 s on 16 vCPUs (AMD EPYC).", "anneals by molecular dynamics, and relaxations with a learned potential, and not DFT, 9 runs (91 to 108 atoms): 44 to 129 s each on one shared H100.", "relaxations with a learned potential, and not DFT, 9 runs (91 to 108 atoms): 1 to 4 s each on one shared H100.", "rev-vdW-DF2 relaxation of a slab in our DFT code, 33 runs (90 to 108 atoms): 37 to 129 s each on 16 vCPUs (AMD EPYC, Intel Xeon).", "rev-vdW-DF2 single point on a slab in our DFT code, with a search for lower electronic states, 11 runs (90 to 108 atoms): 27 to 321 s each on 16 vCPUs (AMD EPYC).", "r²SCAN+rVV10 single point on a slab in our DFT code, with a search for lower electronic states, 10 runs (90 to 108 atoms): 110 to 169 s each on 16 vCPUs (AMD EPYC).", "optB88-vdW single point on a slab in our DFT code, with a search for lower electronic states, 10 runs (90 to 108 atoms): 39 to 72 s each on 16 vCPUs (AMD EPYC).", "RPBE single point on a slab in our DFT code, with a search for lower electronic states, 10 runs (90 to 108 atoms): 29 to 47 s each on 16 vCPUs (AMD EPYC).", "rev-vdW-DF2 force constants of an adsorbate by finite differences in our DFT code, 9 runs (91 to 108 atoms): 67 to 99 s each on 16 vCPUs (AMD EPYC)."]}